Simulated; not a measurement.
{"formula": "Sr2NpO5", "space_group": "C2/c", "property": "effective masses", "method": {"name": "r²SCAN without spin–orbit coupling or phonons, as the bare bands' conductivity masses, averaged over each edge's carriers at 300 K", "program": "The DFT code and BoltzTraP2 26.3.1"}, "notes": ["A carrier's mass is the harmonic mean over directions.", "The distance to the next band is the least at one k-point, among the states within 0.1 eV of the edge.", "The masses are averaged over magnetic domains.", "The moments are held in their order, which a real crystal may have lost at 300 K. Another order, even of nearly the same energy, can halve or double a heavy mass.", "Values are capped at 50 mₑ. A heavier mass is only rough, and the interpolation's noise can make it far too light.", "In reality an actinide's 5f bands are much changed by spin–orbit coupling and by correlation, which are left out, so the figures for any edge that is made of them are only a rough guide.", "The remaining notes are on the crystal's structure and ground state.", "A partly filled 5f shell has several states in r²SCAN, and a calculation can end in one that is up to 0.1 eV per atom above the lowest, with another gap and another ranking of the magnetic orders.", "The ground state's moments on neptunium are the spins alone, without the orbital moments that spin–orbit coupling brings. The real moments on neptunium, and their order, may be quite different, or they may vanish.", "r²SCAN puts the filled 5f levels of neptunium too high and the empty ones too low, so the real gap may be much wider than r²SCAN's, as it was by 1.5 to 2 eV in our tests of three dioxides.", "With spin–orbit coupling a gap in r²SCAN is usually too narrow, so it needn't be nearer the real one than the gap without.", "r²SCAN can choose the wrong magnetic order, or give one to a crystal that really has none."], "caution": "Some of these results are doubtful; see the notes after them.", "structure": {"cell": {"a": 11.764, "b": 5.687, "c": 8.159, "beta": 109.82}, "sites": [["Sr", "8f", 0.1695, 0.4638, 0.3335], ["Np", "4a", 0, 0, 0], ["O", "4e", 0, 0.1432, 0.25], ["O", "8f", 0.1312, 0.2264, 0.0273], ["O", "8f", 0.1358, 0.2433, 0.6009]], "relaxed_in": "r²SCAN", "starting_structure": "a calculated one from the Alexandria database"}, "values": {"electron_mass_mₑ": 5.5, "electron_masses_by_direction_mₑ": {"along c": 1.9, "along b": "over 50", "normal to the bc plane": "over 50"}, "electron_density_of_states_mass_mₑ": 11, "effective_density_of_conduction_states_at_300_K_per_cm3": 9e+20, "distance_to_the_next_conduction_band_of_its_spin_eV": 0.0, "hole_mass_mₑ": "over 50", "hole_masses_by_direction_mₑ": {"at 7° from a": "over 50", "along b": "over 50", "at 7° from the normal to the ab plane": "over 50"}, "hole_density_of_states_mass_mₑ": 40, "effective_density_of_valence_states_at_300_K_per_cm3": 6.3e+21, "distance_to_the_next_valence_band_of_its_spin_eV": 0.0}, "ground_state": {"method": "r²SCAN", "program": "dft", "energy_above_hull_meV_per_atom": 0, "magnetic_order": "antiferromagnetic"}, "notes_on_the_results": {"notes": ["Electrons: 1.87 mₑ along c, 130 along b and 130 normal to the bc plane, with a harmonic mean of 5.45. Their density-of-states mass, with all bands and valleys, is 10.8 mₑ. At the edge's own wavevector, the next band of its spin lies 0.03 eV higher. Among the states within 0.1 eV of the edge, that vertical distance falls to zero.", "Holes: 1600 mₑ at 7° from a, 4100 along b and 5400 at 7° from the normal to the ab plane, with a harmonic mean of 2900. Their density-of-states mass, with all bands and valleys, is 39.8 mₑ. Two bands of one spin meet at the edge, to within 5 meV.", "The gap of these bands, 1.95 eV, is well under HSE06's, 4.10, so their edges may be other states than the real ones, or have other shapes.", "The magnetic cell is twice as large as the crystal's primitive cell. That folds the bands, so the next band can be the same one, brought from another wavevector."], "on_the_method": {"known_error": "We have no test on magnets or on bands as narrow as its electrons' and holes', whose masses depend strongly on the functional, and whose real carriers often hop as small polarons."}}, "run_times": {"this_property": ["r²SCAN single point with band energies, 7 runs (32 atoms, 120 k-points, spin-polarised): from 90 s (bands at 1 k-point) to 4.0 min (bands at 305 k-points) on 16 vCPUs (AMD EPYC), summing to 20 min.", "BoltzTraP2, band interpolation and Boltzmann transport (32 atoms, 24 bands, 330 irreducible k-points): 9 s on 4 vCPUs (AMD EPYC).", "Together these used 5.4 vCPU-hours."]}}